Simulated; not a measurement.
{"formula": "NbAs2", "space_group": "C2/m", "property": "pair of antisites", "of": {"defect": "As and Nb on each other's sites", "ends_as": "another defect, in which an exchanged atom lies far from the site that it was given", "charge": 0}, "method": {"name": "r²SCAN supercell, relaxed in a fixed cell", "program": "dft", "known_error": "It wasn't checked against measurement; in our tests larger cells changed it by up to 0.52 eV, and may change it by more where the two atoms aren't neighbours or leave their sites."}, "notes": ["Two nearby atoms of unlike elements, from among As and Nb, were exchanged in a supercell of 48 atoms that repeats every 9.4 Å, and all atoms were relaxed in the fixed cell.", "An element's sites are numbered in the order in which the structure lists them."], "values": {"energy_to_exchange_two_nearby_atoms_eV": 4.43}, "structure": {"cell": {"a": 9.375, "b": 3.416, "c": 7.841, "beta": 119.47}, "sites": [["Nb", "4i", 0.1573, 0, 0.1966], ["As", "4i", 0.1406, 0, 0.5286], ["As", "4i", 0.4052, 0, 0.1051]], "relaxed_in": "r²SCAN", "starting_structure": "a measured one from the Crystallography Open Database"}, "ground_state": {"method": "r²SCAN", "program": "dft", "energy_above_hull_meV_per_atom": 0, "magnetic_order": "none"}, "notes_on_the_results": {"notes": ["The cheapest pair is As1–Nb (2.67 Å), whose exchange takes 4.43 eV.", "The exchanged Nb ends 1.3 Å from the site that it was given, so the energy is that of what the swap turns into, and not of a plain pair of antisites. The distances that shorten by 0.4 Å or more, to under 3.6 Å, are 1 As–Nb from 3.42 to 2.46 Å, 2 As–Nb from 3.41 to 2.73 Å, 1 Nb–Nb from 4.34 to 3.40 Å and 1 As–Nb from 4.20 to 3.09 Å. In all, 1 As and 1 Nb move by 0.7 to 1.3 Å.", "A learned potential (PET-OMat) gave DFT its first guesses. It also pushed the atoms around this pair to look for other minima, and the lowest that it reached in that way led DFT to the form that counts. Also relaxed: As1–Nb (2.68 Å) from a pushed guess, 0.14 eV higher; As1–Nb (2.68 Å) from its first guess, 0.16 eV higher; As2–Nb (2.75 Å), 0.43 eV higher; As1–Nb (2.67 Å) from its first guess, 0.54 eV higher; As2–Nb (2.71 Å), 0.92 eV higher. Part of that comparison is only on the relaxation's coarser k-points. A further pair was relaxed only with that potential, which can't rule out As2–Nb (2.74 Å)."]}, "run_times": {"this_property": ["The learned potential PET-OMat, relaxations of a supercell with an antisite pair (48 atoms, 5 defect positions): 35 s on 16 vCPUs (AMD EPYC).", "r²SCAN relaxation in a fixed cell, 7 runs (48 atoms, 18 k-points): from 32 s (5 steps) to 2.4 min (7 steps) on 16 vCPUs (Intel Xeon), summing to 11 min.", "r²SCAN single point, 15 runs: from 32 s (6 atoms, 1,440 k-points) to 7.1 min (48 atoms, 180 k-points) on 16 vCPUs, summing to 31 min.", "r²SCAN single point (6 atoms, 144 k-points): 10 s on 4 vCPUs (Intel Xeon).", "Together these used 11 vCPU-hours.", "Its runs, timed or not, include those on the perfect crystal."]}}